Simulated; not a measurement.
{"formula": "Ba3TiMoO8", "space_group": "R3m", "property": "spin–orbit splittings at the band edges", "method": {"name": "r²SCAN with spin–orbit coupling", "program": "dft", "known_error": "In our tests on 11 semiconductors with no atom heavier than tellurium, r²SCAN's split-off energies were typically 5% under the measured ones (in Carrier and Wei, arXiv:cond-mat/0403409), while its gaps are usually too narrow, and its spin splittings have had only one test against measurement (Sakano et al., arXiv:1205.3005)."}, "notes": ["The bands, and so the gap, were made self-consistent with spin–orbit coupling, with no atom moved.", "Coordinates of k are in the reciprocal axes of the conventional cell.", "The remaining notes are on the crystal's structure and ground state.", "In a wide-gap oxide of Ti, V, Nb, Ta, Mo or W, the gap in r²SCAN is typically 0 to 15% below the measured edge of absorption, by our tests."], "values": {"r²SCAN_gap_without_the_coupling_eV": 3.14, "r²SCAN_gap_with_the_coupling_eV": 3.13, "valence_top_at": "near k = (0.17, 0.17, 1.5)", "conduction_bottom_at": "near k = (0.49, 0.03, 0.48)", "valence_spin_splitting_meV": 6, "conduction_spin_splitting_meV": 5, "conduction_spin_splitting_coefficient_α_eV_Å": 0.08}, "structure": {"cell": {"a": 5.944, "c": 21.41}, "sites": [["Ba", "3a", 0, 0, 0], ["Ba", "3a", 0, 0, 0.1879], ["Ba", "3a", 0, 0, 0.4036], ["Ti", "3a", 0, 0, 0.7929], ["Mo", "3a", 0, 0, 0.6058], ["O", "3a", 0, 0, 0.5238], ["O", "3a", 0, 0, 0.8774], ["O", "9b", 0.1649, 0.8351, 0.7623], ["O", "9b", 0.1705, 0.8295, 0.2991]], "relaxed_in": "r²SCAN", "starting_structure": "a calculated one from the Alexandria database"}, "ground_state": {"method": "r²SCAN", "program": "dft", "energy_above_hull_meV_per_atom": 21, "magnetic_order": "none"}, "notes_on_the_results": {"notes": ["Without the coupling, neither edge is a threefold level that lies clear of the other bands, so no split-off energy is given.", "Spins at the valence edge: the band's two branches lie 6.2 meV apart. The edge is a valley away from the k-points at which time reversal makes them meet, so it has no linear coefficient.", "Spins at the conduction edge: the band's two branches lie 4.5 meV apart. The edge lies 0.030 Å⁻¹ from the zone-boundary point k = (0.5, 0, 0.5), where time reversal makes them meet, and 1.3 meV lower than the band there. Near that point they part by 2αk, with a linear coefficient α of 0.08 eV Å along [0 1 0], under 0.05 roughly along [3 1 1], and next to nothing at right angles to both. The spins turn the opposite way to k as k goes round the point, in Dresselhaus's pattern. Their component along any one axis makes up at most 83% of their squared length, with each direction of k weighted by its splitting squared. The points that are equivalent to it, or nearly, have other axes, and over them all the share is 61%. Rashba's pattern makes up 13% of the spins' squared length, with the same weights."]}, "run_times": {"this_property": ["r²SCAN+SOC single point with band energies (13 atoms, 50 k-points, with a search for the band edges over many further k-points): 49 s on 16 vCPUs (AMD EPYC)."]}}